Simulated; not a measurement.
{"formula": "Cs5AtBr4", "space_group": "Immm", "property": "spin–orbit splittings at the band edges", "method": {"name": "r²SCAN with spin–orbit coupling", "program": "dft", "known_error": "In our tests on 11 semiconductors with no atom heavier than tellurium, r²SCAN's split-off energies were typically 5% under the measured ones (in Carrier and Wei, arXiv:cond-mat/0403409), while its gaps are usually too narrow, and its spin splittings have had only one test against measurement (Sakano et al., arXiv:1205.3005)."}, "notes": ["The bands, and so the gap, were made self-consistent with spin–orbit coupling, with no atom moved.", "The crystal has an inversion, which with time reversal keeps every level twofold, so no band's spins are split.", "Coordinates of k are in the reciprocal axes of the conventional cell.", "The remaining notes are on the crystal's structure and ground state.", "Nearly all the compounds of At from which the hull is built are copies of like elements' compounds, so a missing competing phase is likelier than usual.", "Spin–orbit coupling, left out unless a result names it, is strong in At. In our r²SCAN tests it raised four astatides' formation energies by 0.2 eV per At atom, lowered KAtF₄'s by as much, and narrowed the astatides' gaps by up to 0.9 eV.", "The gap in r²SCAN+rVV10 is typically 20 to 30% too narrow, by our tests.", "With spin–orbit coupling a gap in r²SCAN+rVV10 is usually too narrow, so it needn't be nearer the real one than the gap without."], "values": {"r²SCAN_gap_without_the_coupling_eV": 4.09, "r²SCAN_gap_with_the_coupling_eV": 3.41, "valence_top_at": "Γ", "conduction_bottom_at": "Γ", "valence_spin_splitting_meV": 0, "valence_spin_splitting_coefficient_α_eV_Å": 0, "conduction_spin_splitting_meV": 0, "conduction_spin_splitting_coefficient_α_eV_Å": 0}, "structure": {"cell": {"a": 5.182, "b": 7.381, "c": 25.962}, "sites": [["Cs", "2a", 0, 0, 0], ["Cs", "4i", 0, 0, 0.1972], ["Cs", "4i", 0, 0, 0.3896], ["At", "2d", 0.5, 0, 0.5], ["Br", "4j", 0.5, 0, 0.1002], ["Br", "4j", 0.5, 0, 0.2942]], "relaxed_in": "r²SCAN+rVV10", "starting_structure": "a guess, made by putting other elements into another crystal's structure, with its cell estimated from like compounds, by learned potentials and a fit to DFT's volumes"}, "ground_state": {"method": "r²SCAN+rVV10", "program": "dft", "energy_above_hull_meV_per_atom": 52, "magnetic_order": "none"}, "notes_on_the_results": {"notes": ["Without the coupling, the valence edge at the zone-boundary point k = (0.5, 0, 0.5) has three levels within 496 meV. With it, the second pair of levels there lies 389 meV lower than the first, and the third 1.27 eV lower. The closest fit to one threefold level has a split-off energy of 1.01 eV. That doesn't count as a value, since levels so far apart may be unrelated, and fit by chance.", "Without the coupling, the conduction edge isn't a threefold level that lies clear of the other bands, so it gets no split-off energy."]}, "run_times": {"this_property": ["r²SCAN single point, 2 runs (10 atoms): 14 s (25 k-points) and 23 s (80 k-points) on 4 vCPUs (Intel Xeon).", "r²SCAN single point with band energies, 2 runs (10 atoms, 25 k-points): 17 s (bands at 10 k-points) and 26 s (bands at 36 k-points) on 4 vCPUs (Intel Xeon).", "r²SCAN+SOC single point with band energies (10 atoms, 25 k-points, with a search for the band edges over many further k-points): 4.2 min on 16 vCPUs (Intel Xeon).", "Together these used 73 vCPU-minutes."]}}